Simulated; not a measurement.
{"formula": "Li5SbSe4", "space_group": "Immm", "property": "refractive index and optical absorption", "method": {"name": "r²SCAN by independent particles, moved to HSE06's gap, without excitons, local fields, phonons or spin–orbit coupling", "program": "dft", "known_error": "In our tests on 54 crystals with direct gaps over 1.2 eV, it missed the refractive index measured below the gap by 3% on average, while Abbe numbers were about a quarter too high, and absorption near the edge was often only half the measured."}, "notes": ["If p, d or f levels of Sb form a band edge, spin–orbit coupling mixes them, which can shrink the spread between polarisations.", "The onsets share the error of HSE06's gap. In our tests on 150 semiconductors to which it gave 1 to 4 eV, HSE06 missed the measured gap by 0.3 eV on average, and was up to about 1 eV too narrow in ionic ones.", "Coordinates of k are in the reciprocal axes of the conventional cell.", "The remaining notes are on the crystal's structure and ground state.", "The gap in r²SCAN is typically 20 to 30% too narrow, by our tests."], "caution": "Some of these results are doubtful; see the notes after them.", "structure": {"cell": {"a": 4.084, "b": 7.508, "c": 13.882}, "sites": [["Li", "2a", 0, 0, 0], ["Li", "8l", 0, 0.2059, 0.3207], ["Sb", "2d", 0.5, 0, 0.5], ["Se", "4h", 0, 0.2688, 0.5], ["Se", "4j", 0.5, 0, 0.2872]], "relaxed_in": "r²SCAN", "starting_structure": "a calculated one from the Alexandria database"}, "values": {"refractive_index_at_long_wavelengths": 2.74, "electronic_permittivity": 7.5, "refractive_index_at_589_nm": 3.14, "refractive_index_at_589_nm_by_polarisation": {"along a": 3.28, "along b": 3.15, "along c": 3.05}, "birefringence_at_long_wavelengths": 0.128, "birefringence_at_589_nm": 0.228, "abbe_number": null, "onset_of_direct_absorption_at_1_per_μm_eV": 1.9, "onset_above_band_gap_eV": 0.4, "onset_of_direct_absorption_at_10_per_μm_eV": 2.74, "direct_absorption_at_589_nm_per_μm": 5.3, "efficiency_of_an_ideal_solar_cell_0.5_μm_thick_by_direct_absorption_percent": 18.1}, "ground_state": {"method": "r²SCAN", "program": "dft", "energy_above_hull_meV_per_atom": 58, "magnetic_order": "none"}, "notes_on_the_results": {"notes": ["Every transition is moved up by 0.29 eV, which makes the least direct gap 1.90 eV, as in HSE06. The band gap in HSE06 is 1.50 eV, and without phonons nothing is absorbed between the two.", "The transition across r²SCAN's least direct gap, at the zone-boundary point k = (0, 0.5, 0.5), is allowed: its Kane energy 2|p|²/m is 1.08 eV, as a mean over polarisations (0.00 along a, 3.1 along b and 0.08 along c).", "Some polarisation reaches 1 per μm at 1.90 eV, and at 2.52 eV all of them do, a spread of 0.62 eV. By axis, it is first reached at 2.52 eV along a, 1.90 eV along b and 2.49 eV along c.", "Up to 9 eV, the mean ε₂, smoothed by 0.1 eV, has peaks of 1.5 at 2.1 eV, 17 at 3.5 eV and 6.0 at 6.6 eV.", "Light of 589 nm lies above the direct gap, so the index there is the real part of a complex one, which we haven't tested and which can change fast with the wavelength. The mean index rises by 0.2473 from 656 to 486 nm, for an Abbe number of 8.7, which doesn't count, since the crystal absorbs at or near those wavelengths.", "Sunlight (AM1.5G) offers 29.0 mA/cm² above the band gap of 1.50 eV, of which a film 500 nm thick on a mirror, with no reflection at its front, absorbs 16.6 by direct transitions. With only the radiative loss of a perfect absorber with that gap, a film's efficiency would be 18.1%. With so indirect a gap a real film also absorbs with a phonon's help, as silicon does, and could be far more efficient.", "Spin–orbit coupling, which is left out, narrows the least direct gap by 0.06 eV, and may move the onsets by as much."]}, "run_times": {"this_property": ["HSE06 single point with band energies, 2 runs (10 atoms, 80 k-points): 11 s (bands at 1 k-point) and 20 s (bands at 2 k-points) on 16 vCPUs (AMD EPYC).", "r²SCAN single point with independent-particle optics (10 atoms, 80 k-points, 88 bands, k·p interpolation between the k-points): 59 s on 4 vCPUs (Intel Xeon).", "r²SCAN single point with independent-particle optics (10 atoms, 80 k-points, 1 k-point for the optics, 17 empty bands): 15 s on 4 vCPUs (Intel Xeon).", "Together these used 13 vCPU-minutes."]}}